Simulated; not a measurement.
{"formula": "CaGa2Se4", "space_group": "Cccm", "property": "infrared spectrum", "method": {"name": "r²SCAN+rVV10, from the harmonic vibrations at Γ and the Born charges, with the response to a field in r²SCAN", "program": "dft", "known_error": "In our tests of r²SCAN on 200 measured infrared and Raman lines of 41 crystals, half of the frequencies were within 1.6% and nine in ten within 7%, soft ones worst, but no intensity was compared with a measurement."}, "notes": ["By symmetry, the optical modes are 5Ag + 6B1g + 5B2g + 5B3g, seen in Raman spectra alone; 3B1u + 6B2u + 6B3u, seen in infrared spectra alone; and 3Au, seen in neither.", "Only a few kinds of bond are examined in naming a mode's motion, so it may also stretch others.", "The lines are at their harmonic, transverse frequencies. Stability away from Γ wasn't calculated. Intensities are areas, averaged over directions and for a mole of the formula as it's written. A relative one has the largest as 100, and is null where symmetry forbids the line. Brackets give the direction of the field that is absorbed. Only the main shares of the kinetic energy are given.", "The remaining notes are on the crystal's structure and ground state.", "The gap in r²SCAN+rVV10 is typically 20 to 30% too narrow, by our tests."], "structure": {"cell": {"a": 6.252, "b": 10.542, "c": 10.581}, "sites": [["Ca", "4a", 0, 0, 0.25], ["Ga", "8l", 0.0018, 0.2639, 0], ["Se", "8k", 0.25, 0.25, 0.1746], ["Se", "8l", 0.2296, 0.9236, 0]], "relaxed_in": "r²SCAN+rVV10", "starting_structure": "a calculated one from the Alexandria database"}, "values": {"infrared_active_lines": 15, "strongest_line_cm-1": 213, "its_intensity_km_per_mol": 475, "total_intensity_km_per_mol": 1767, "highest_polar_longitudinal_frequency_cm-1": 285, "lines": [{"frequency_cm-1": 43, "symmetry": "B3u (∥ a)", "relative_intensity": 0, "raman_active": false, "kinetic_energy": "Se 68%, Ga 32%"}, {"frequency_cm-1": 56, "symmetry": "B2u (∥ b)", "relative_intensity": 0, "raman_active": false, "kinetic_energy": "Se 65%, Ga 35%"}, {"frequency_cm-1": 67, "symmetry": "B2g", "relative_intensity": null, "raman_active": true, "kinetic_energy": "Se 73%"}, {"frequency_cm-1": 71, "symmetry": "B3g", "relative_intensity": null, "raman_active": true, "kinetic_energy": "Se 61%, Ca 24%"}, {"frequency_cm-1": 75, "symmetry": "B3g", "relative_intensity": null, "raman_active": true, "kinetic_energy": "Se 42%, Ca 36%, Ga 23%"}, {"frequency_cm-1": 79, "symmetry": "Au", "relative_intensity": null, "raman_active": false, "kinetic_energy": "Se 56%, Ga 44%"}, {"frequency_cm-1": 92, "symmetry": "B1g", "relative_intensity": null, "raman_active": true, "kinetic_energy": "Ga 57%, Se 43%"}, {"frequency_cm-1": 95, "symmetry": "B3u (∥ a)", "relative_intensity": 7, "raman_active": false, "kinetic_energy": "Ca 62%, Se 29%"}, {"frequency_cm-1": 96, "symmetry": "B2g", "relative_intensity": null, "raman_active": true, "kinetic_energy": "Se 45%, Ga 36%, Ca 19%"}, {"frequency_cm-1": 96, "symmetry": "Ag", "relative_intensity": null, "raman_active": true, "kinetic_energy": "Ga 58%, Se 42%"}, {"frequency_cm-1": 102, "symmetry": "B2g", "relative_intensity": null, "raman_active": true, "kinetic_energy": "Se 86%"}, {"frequency_cm-1": 109, "symmetry": "B2u (∥ b)", "relative_intensity": 6, "raman_active": false, "kinetic_energy": "Se 48%, Ca 38%"}, {"frequency_cm-1": 109, "symmetry": "B1u (∥ c)", "relative_intensity": 2, "raman_active": false, "kinetic_energy": "Se 58%, Ca 25%, Ga 16%"}, {"frequency_cm-1": 110, "symmetry": "B3g", "relative_intensity": null, "raman_active": true, "kinetic_energy": "Se 95%"}, {"frequency_cm-1": 118, "symmetry": "B3g", "relative_intensity": null, "raman_active": true, "kinetic_energy": "Se 56%, Ca 40%"}, {"frequency_cm-1": 123, "symmetry": "Au", "relative_intensity": null, "raman_active": false, "kinetic_energy": "Se 99%"}, {"frequency_cm-1": 134, "symmetry": "B3u (∥ a)", "relative_intensity": 9, "raman_active": false, "kinetic_energy": "Se 65%, Ca 28%"}, {"frequency_cm-1": 140, "symmetry": "B2u (∥ b)", "relative_intensity": 50, "raman_active": false, "kinetic_energy": "Se 49%, Ca 47%"}, {"frequency_cm-1": 144, "symmetry": "B2g", "relative_intensity": null, "raman_active": true, "kinetic_energy": "Ca 57%, Se 41%"}, {"frequency_cm-1": 155, "symmetry": "B1g", "relative_intensity": null, "raman_active": true, "kinetic_energy": "Se 61%, Ga 33%"}, {"frequency_cm-1": 156, "symmetry": "Ag", "relative_intensity": null, "raman_active": true, "kinetic_energy": "Se 62%, Ga 38%"}, {"frequency_cm-1": 165, "symmetry": "B1u (∥ c)", "relative_intensity": 62, "raman_active": false, "kinetic_energy": "Ca 67%, Se 32%"}, {"frequency_cm-1": 172, "symmetry": "B3u (∥ a)", "relative_intensity": 0, "raman_active": false, "kinetic_energy": "Se 100%"}, {"frequency_cm-1": 173, "symmetry": "B1g", "relative_intensity": null, "raman_active": true, "kinetic_energy": "Ca 80%"}, {"frequency_cm-1": 181, "symmetry": "B2u (∥ b)", "relative_intensity": 7, "raman_active": false, "kinetic_energy": "Se 93%"}, {"frequency_cm-1": 203, "symmetry": "Ag", "relative_intensity": null, "raman_active": true, "kinetic_energy": "Se 79%, Ga 21%", "motion": "stretches Ga–Se"}, {"frequency_cm-1": 204, "symmetry": "B1g", "relative_intensity": null, "raman_active": true, "kinetic_energy": "Se 80%, Ga 20%", "motion": "stretches Ga–Se"}, {"frequency_cm-1": 207, "symmetry": "B3g", "relative_intensity": null, "raman_active": true, "kinetic_energy": "Ga 53%, Se 46%", "motion": "stretches Ga–Se"}, {"frequency_cm-1": 213, "symmetry": "B3u (∥ a)", "relative_intensity": 100, "raman_active": false, "kinetic_energy": "Ga 62%, Se 37%", "motion": "stretches Ga–Se"}, {"frequency_cm-1": 215, "symmetry": "B2u (∥ b)", "relative_intensity": 12, "raman_active": false, "kinetic_energy": "Ga 58%, Se 41%", "motion": "stretches Ga–Se"}, {"frequency_cm-1": 215, "symmetry": "B2g", "relative_intensity": null, "raman_active": true, "kinetic_energy": "Se 55%, Ga 45%", "motion": "stretches Ga–Se"}, {"frequency_cm-1": 216, "symmetry": "Ag", "relative_intensity": null, "raman_active": true, "kinetic_energy": "Se 78%, Ga 22%", "motion": "stretches Ga–Se"}, {"frequency_cm-1": 223, "symmetry": "B1g", "relative_intensity": null, "raman_active": true, "kinetic_energy": "Se 69%, Ga 18%", "motion": "stretches Ga–Se"}, {"frequency_cm-1": 251, "symmetry": "B1u (∥ c)", "relative_intensity": 45, "raman_active": false, "kinetic_energy": "Ga 55%, Se 45%", "motion": "stretches Ga–Se"}, {"frequency_cm-1": 256, "symmetry": "B3u (∥ a)", "relative_intensity": 37, "raman_active": false, "kinetic_energy": "Ga 61%, Se 39%", "motion": "stretches Ga–Se"}, {"frequency_cm-1": 256, "symmetry": "B2u (∥ b)", "relative_intensity": 35, "raman_active": false, "kinetic_energy": "Ga 60%, Se 40%", "motion": "stretches Ga–Se"}, {"frequency_cm-1": 274, "symmetry": "Au", "relative_intensity": null, "raman_active": false, "kinetic_energy": "Ga 55%, Se 45%", "motion": "stretches Ga–Se"}, {"frequency_cm-1": 296, "symmetry": "Ag", "relative_intensity": null, "raman_active": true, "kinetic_energy": "Ga 61%, Se 39%", "motion": "stretches Ga–Se"}, {"frequency_cm-1": 297, "symmetry": "B1g", "relative_intensity": null, "raman_active": true, "kinetic_energy": "Ga 66%, Se 32%", "motion": "stretches Ga–Se"}]}, "ground_state": {"method": "r²SCAN+rVV10", "program": "dft", "energy_above_hull_meV_per_atom": 10, "magnetic_order": "none"}, "notes_on_the_results": {"notes": ["The Born charges, as means over directions and each element's atoms, are 2.66 for Ca, 2.65 for Ga and −1.99 for Se. A line's dipole needn't follow from the mean Born charges, since their principal values run from 2.01 to 3.01 for Ca, from 2.14 to 3.62 for Ga and from −2.44 to −1.47 for Se.", "The remaining notes are on the crystal's structure and ground state.", "The crystal lies 10 meV per atom above another structure of this formula, a measured one (COD 1537523) in space group Fddd."]}, "run_times": {"this_property": ["r²SCAN+rVV10 finite-difference Γ-point phonons with their ground state (14 atoms, 48 k-points): 95 s on 16 vCPUs (Intel Xeon).", "r²SCAN DFPT permittivity and Born charges with their ground state (14 atoms, 48 k-points, further k-points of its own for the field's response): 40 s on 16 vCPUs (Intel Xeon).", "Together these used 36 vCPU-minutes."]}}